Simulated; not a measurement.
{"formula": "CrFe2Zn", "space_group": "Cmmm", "property": "magnetic ground state among collinear orders", "method": {"name": "r²SCAN", "program": "dft", "known_error": "On metals of V to Ni other than oxides and halides in our tests, it told rightly whether a magnet has a net moment or is an antiferromagnet in 82 of 96, made strong magnets' net moments 14% too large on average, and gave moments to 13 of 22 that have no magnetic order. Its competing phases and elements may have used any of our builds. Put on one zero, their energies agreed within 0.13 meV per atom in nine of ten, but about one magnetic run in fifty ended in another state."}, "notes": ["The moments are spins alone, and a site's is that within a sphere whose radius is about 0.4 of its atom's shortest bond.", "The polarisation is averaged over about 0.1 eV.", "Moments that are too large can reverse the polarisation's sign, as they do in iron.", "r²SCAN puts the magnetic metals Cr, Fe and Co too low in energy beside many of their compounds, so one that has been made can seem unstable, most of all where that element is among its competing phases.", "In our tests r²SCAN made most magnetic metals' net moments too large, a few by over half. A weak moment can be several times too large, and even a large one may not be real."], "caution": "Some of these results are doubtful; see the notes after them.", "structure": {"cell": {"a": 2.941, "b": 3.964, "c": 8.218}, "sites": [["Cr", "2a", 0, 0, 0], ["Fe", "4l", 0, 0.5, 0.2438], ["Zn", "2d", 0, 0, 0.5]], "relaxed_in": "r²SCAN", "starting_structure": "a calculated one from the Alexandria database"}, "values": {"magnetic_order": "ferrimagnetic", "kind_of_order_is_decided_in_this_method": false, "net_moment_μB_per_formula_unit": 4.59, "magnetisation_T": 1.12, "site_moments_μB": {"Cr": -0.39, "Fe": 2.65, "Zn": -0.05}, "spin_polarisation_at_fermi_level_percent": 4, "list_of_orders": [{"order": "parallel spins on Fe with Cr opposed", "energy_meV_per_magnetic_atom": 0}, {"order": "spins opposed in none of the Cr–Cr pairs at 2.47 Å, none of the Fe–Fe pairs at 2.47 Å, all of the Cr–Fe pairs at 2.48 Å, none of the Fe–Fe pairs at 4.01 Å and all at 4.21 Å", "energy_meV_per_magnetic_atom": 8.9}, {"order": "spins opposed in half of the Cr–Cr pairs at 2.47 Å, half of the Fe–Fe pairs at 2.47 Å, all of the Cr–Fe pairs at 2.48 Å, none of the Fe–Fe pairs at 4.01 Å and none at 4.21 Å (0.2 μB on Cr)", "energy_meV_per_magnetic_atom": 144}, {"order": "spins opposed in all of the Cr–Cr pairs at 2.47 Å, all of the Fe–Fe pairs at 2.47 Å, all of the Cr–Fe pairs at 2.48 Å, none of the Fe–Fe pairs at 4.01 Å and none at 4.21 Å (1.5 μB on Cr)", "energy_meV_per_magnetic_atom": 283}]}, "ground_state": {"method": "r²SCAN", "program": "dft", "energy_above_hull_meV_per_atom": 207}, "notes_on_the_results": {"notes": ["By their coarse meshes of k-points, the list's energies can be several meV off.", "The magnetic order is undecided, since the lowest states are too close to rank with confidence. One of them has opposed spins and no net moment, and the values are for another.", "This is the lowest state found from 19 collinear starts. The list's distances and energies, per Fe, are from rougher runs with fewer k-points, on the structure relaxed from parallel spins. With the two compared states relaxed and with the full k-points, the best other state whose large spins aren't parallel lies 4.0 meV per Fe higher. The list leaves out further states, from +194 up."]}}